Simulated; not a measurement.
{"formula": "Hf3Mn2Cu", "space_group": "P4/mmm", "property": "magnetocrystalline anisotropy and orbital moments", "method": {"name": "r²SCAN with spin–orbit coupling, in the projected form, by second variation, summed by tetrahedra", "program": "dft", "known_error": "On 20 ferromagnetic metals in our tests, given their measured structures and orders, it had the measured easy direction for 16 and the anisotropy constant within a factor of two for 10, but another order can reverse its sign. r²SCAN has no unique form for spins that can tilt. On 60 random magnets with small cells, in the DFT code but with smearing, older PAW data and coarser k-meshes, the spin–orbit part in its multicollinear form, which we trust less, differed from the projected form's by a median of 21%, and had the other sign for 6. In the projected form, second variation came within 10% of self-consistent runs for 56 of the 58 of those that had both."}, "notes": ["The anisotropy field is 2K/M, the magnetic hardness is √(K/μ₀M²), and the bound on the energy product is for a coercivity as large as that field.", "With so heavy an element, second variation can be a third off a self-consistent result.", "The anisotropy is for 0 K, and includes the dipolar energy. We haven't tested the orbital moments against measurements.", "An element's sites are numbered as they come in the structure.", "The remaining notes are on the crystal's structure and ground state.", "r²SCAN can give a metal moments that are too large, or that the real one lacks, and can choose the wrong order.", "r²SCAN's large moments on Mn made several metals' volumes over 5% too large in our tests."], "values": {"anisotropy_constant_MJ_per_m3": 19.2, "anisotropy_energy_meV_per_magnetic_atom": 6.3, "easy_axis": "c", "direction_is_clear_of_the_k_point_error": true, "anisotropy_field_T": 97, "magnetic_hardness_parameter": 9.87, "bound_on_the_energy_product_kJ_per_m3": 49, "spin_magnetisation_T": 0.5, "orbital_moments_μB": {"spins along c": {"Hf1": -0.102, "Hf2": -0.077, "Mn": -0.073, "Cu": 0.013}, "spins along a": {"Hf1": -0.064, "Hf2": -0.044, "Mn": -0.03, "Cu": 0.009}}}, "structure": {"cell": {"a": 3.193, "c": 10.336}, "sites": [["Hf", "1a", 0, 0, 0], ["Hf", "2g", 0, 0, 0.3395], ["Mn", "2h", 0.5, 0.5, 0.1729], ["Cu", "1d", 0.5, 0.5, 0.5]], "relaxed_in": "r²SCAN", "starting_structure": "a calculated one from the Alexandria database"}, "ground_state": {"method": "r²SCAN", "program": "dft", "energy_above_hull_meV_per_atom": 111, "magnetic_order": "ferromagnetic"}, "notes_on_the_results": {"notes": ["Spin–orbit coupling is added to the collinear state by second variation. In r²SCAN the spin moments within atomic spheres are Hf1 −0.49, Hf2 −0.37, Mn 3.40, Cu −0.05 μB. The magnetic atoms are taken to be those of Mn.", "The easy axis is c. Spins at right angles to it, along a, cost 6.30 meV per magnetic atom more, so K = 19.16 MJ/m³, to within about 0.56 from the k-points and how they are summed.", "In meV per magnetic atom, the energy along a less that along c is made of +5.99 from spin–orbit coupling in second variation with smearing, +0.37 from removing the smearing and −0.06 from the dipolar fields between the atoms (without a sample's shape). Half the change in each element's spin–orbit energy is Hf +4.93, Mn −0.28, Cu −0.06. That splits what two elements cause together equally between them, and would add up to the first part if second order were exact.", "Orbital moments are means over a site's atoms, projected on orthogonalised (Löwdin) atomic orbitals, in second variation, and positive where parallel to the atom's spin.", "The dipolar part is summed over the spin density of the run without spin–orbit coupling. It leaves out each atom's field on itself, taking an atom to be all the points that lie nearest to it.", "In its projected form, r²SCAN sees the spin density only along the direction that is being tested, so a tilt of the spins away from that direction has no exchange field.", "The finest k-mesh has 3,456 points. The directions' energies are summed on it by tetrahedra, which have no smearing but converge more slowly with the k-mesh. The density, the spin and orbital moments and the elements' shares have a Gaussian smearing of 0.1 eV. The PAW data and the cutoff, of 528 eV, are the defaults of the DFT code."]}, "run_times": {"this_property": ["r²SCAN single point (6 atoms, 432 k-points, spin-polarised): 19 s on 4 vCPUs (Intel Xeon).", "NumPy and SciPy, dipolar sum over the spin density: 3 s on 4 vCPUs (Intel Xeon).", "r²SCAN single point with force-theorem magnetic anisotropy, continued from the converged state (6 atoms, 432 k-points, 3,456-point k-mesh for the non-self-consistent bands, spin-polarised): 2.8 min on 4 vCPUs (Intel Xeon).", "Together these used 13 vCPU-minutes."]}}